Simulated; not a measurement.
{"formula": "Ce3PuO8", "space_group": "Cmmm", "property": "electric field gradients and quadrupole couplings", "method": {"name": "r²SCAN+U (U = 1 eV on Ce and 1 eV on Pu)", "program": "dft", "known_error": "In our tests on 74 crystals, none a known magnet or with a U, 83 quadrupole couplings lay typically 10% from the measured ones, but small ones can be far off, and in four salts with nearly degenerate d orbitals Fe's Mössbauer splittings were mostly 1.6 to 3 times too large."}, "notes": ["The gradients are for atoms at rest. Vzz is the tensor's principal value of largest size. A coupling is the size of eQVzz/h, for the isotope's tabulated quadrupole moment Q (Stone, IAEA, INDC(NDS)-0833, 2021). A site's number counts its element's sites in the structure's order.", "Spin–orbit coupling is left out, which can move the gradients at and beside Ce and Pu. In our tests it moved some heavy elements' by next to nothing, and Bi's in Bi₂Se₃ by over half.", "The gradients are those of the magnetic state, whose order, uneven filling of the orbitals or slight distortion can give a site a gradient or an asymmetry that the structure's symmetry forbids. Where it makes a site's atoms differ, the largest is given. An NQR line leaves out the hyperfine field of that order, which would split it.", "The remaining notes are on the crystal's structure and ground state.", "In our tests on UO₂, CeO₂ and CeF₃, the gap in r²SCAN+U was about 1 to 3 eV too narrow (against the measured gaps in Chen and Kaltsoyannis, J. Phys. Chem. C 126, 11426, 2022; Lukens et al., Chemical Science, 2023; and Itoh et al., Journal of Luminescence, 2009).", "With spin–orbit coupling a gap in r²SCAN+U is usually too narrow, so it needn't be nearer the real one than the gap without.", "r²SCAN+U can choose the wrong magnetic order, or give one to a crystal that really has none."], "caution": "Some of these results are doubtful; see the notes after them.", "structure": {"cell": {"a": 7.673, "b": 10.884, "c": 3.836}, "sites": [["Ce", "2a", 0, 0, 0], ["Ce", "4f", 0.25, 0.25, 0.5], ["Pu", "2b", 0.5, 0, 0], ["O", "4j", 0, 0.1249, 0.5], ["O", "4j", 0, 0.3767, 0.5], ["O", "8p", 0.2484, 0.3749, 0]], "relaxed_in": "r²SCAN+U (U = 1 eV on Ce and 1 eV on Pu)", "starting_structure": "a calculated one, made by putting other elements into a structure from the Materials Project or the Crystallography Open Database and relaxing it with the learned potential PET-OMat"}, "values": {"sites": {"Ce1": {"Vzz_1e21_V_per_m2": null}, "Ce2": {"Vzz_1e21_V_per_m2": null}, "Pu": {"Vzz_1e21_V_per_m2": null}, "O1": {"Vzz_1e21_V_per_m2": -0.122, "asymmetry": 0.26, "Vzz_axis": "along a", "isotope": "17O", "quadrupole_coupling_size_MHz": 0.075, "highest_NQR_line_MHz": 0.022}, "O2": {"Vzz_1e21_V_per_m2": -0.73, "asymmetry": 0.91, "Vzz_axis": "along a", "isotope": "17O", "quadrupole_coupling_size_MHz": 0.449, "highest_NQR_line_MHz": 0.12}, "O3": {"Vzz_1e21_V_per_m2": 0.54, "asymmetry": 0.41, "Vzz_axis": "at 49° to its shortest bond (to Pu)", "isotope": "17O", "quadrupole_coupling_size_MHz": 0.337, "highest_NQR_line_MHz": 0.098}}}, "ground_state": {"method": "r²SCAN+U", "program": "dft", "energy_above_hull_meV_per_atom": 2, "magnetic_order": "ferromagnetic"}, "notes_on_the_results": {"notes": ["In 10²¹ V/m², Vzz comes out as +0.64 (asymmetry 0.92) at Ce1, +1.22 (asymmetry 0.60) at Ce2 and +8.2 (asymmetry 0.41) at Pu. That isn't given as a value, since the f shell may be partly filled, and this calculation can't be relied on for which of its orbitals are filled.", "By Löwdin's projections, O1's p orbital along the axis of Vzz holds 1.61 electrons, and the two across it 1.60 each on average; O2's p orbital along the axis of Vzz holds 1.61 electrons, and the two across it 1.61 each on average; O3's p orbital along the axis of Vzz holds 1.60 electrons, and the two across it 1.61 each on average. These counts move charge from anions to cations, so they compare only between sites with like neighbours, and to about 0.03 electron. In our tests an imbalance of under 0.2 electron followed the gradient poorly.", "Where the asymmetry is near 1, Vzz's sign and axis say little.", "The remaining notes are on the crystal's structure and ground state.", "The ground state's moments on plutonium are the spins alone, without the orbital moments that spin–orbit coupling brings. The real moments on plutonium, and their order, may be quite different, or they may vanish.", "The electrons with a U may settle in several states, and this is the lowest that a search found in this cell."]}, "run_times": {"this_property": ["r²SCAN+U single point with electric field gradients (12 atoms, 384 k-points, spin-polarised): 49 s on 16 vCPUs (Intel Xeon).", "r²SCAN+U single point (12 atoms, 384 k-points, spin-polarised): 76 s on 16 vCPUs (Intel Xeon).", "Together these used 33 vCPU-minutes."]}}